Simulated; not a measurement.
{"formula": "Ag4SbS5", "space_group": "I4/m", "property": "relaxed structure and formation energy", "method": {"name": "r²SCAN", "program": "dft", "known_error": "On compounds other than oxides and halides in our tests, it missed measured formation enthalpies by 0.06 eV per atom and volumes by 1.6% on average. Its competing phases and elements may have used any of our builds. Put on one zero, their energies agreed within 0.13 meV per atom in nine of ten, but about one magnetic run in fifty ended in another state."}, "notes": ["A learned potential took the relaxation's first steps, and DFT finished it. No distortion of lower symmetry was looked for, except any that an order of spins or orbitals brings, so the crystal may be unstable against one.", "The values with spin–orbit coupling rest on a further run, with no atom moved. All the others leave it out.", "The hull is built from a list of measured and predicted phases of these elements, in the same method. Most of those were relaxed by a learned potential and then loosely by DFT, which in a few left the potential's cell as it was.", "In our tests the cohesive energies of 22 transition metals missed by 0.4 eV per atom on average, and a compound carries its elements' errors in proportion.", "The states at the Fermi level are averaged over about 0.1 eV.", "A label such as S1 counts that element's sites, in the structure's order.", "The formation energy is relative to fcc Ag, rhombohedral Sb and orthorhombic S₈.", "Our list of phases has no other structure of this formula, so none was compared."], "values": {"formation_energy_eV_per_atom": -0.119, "energy_above_hull_meV_per_atom": 58, "cohesive_energy_eV_per_atom": 3.0, "band_gap_eV": 0.0, "states_at_fermi_level_per_eV_per_atom": 0.46, "unenhanced_sommerfeld_coefficient_mJ_per_K2_per_mol_of_atoms": 1.08, "density_g_per_cm3": 6.14, "volume_Å3_per_atom": 19.31, "magnetic_order": "none", "formation_energy_with_spin_orbit_eV_per_atom": -0.115, "band_gap_with_spin_orbit_eV": 0.0, "states_at_fermi_level_with_spin_orbit_per_eV_per_atom": 0.46, "dimensions_of_bonding": 3, "is_polar": false, "nearest_neighbours_Å": {"Sb–S": 2.59, "Ag–S": 2.6}, "neighbours": {"Ag": "6 S at 2.60 to 2.88 Å [AgS₆ octahedron, uneven bonds, angles 85 to 94°]", "Sb": "6 S (4 at 2.59 and 2 at 2.63 Å) [SbS₆ octahedron]", "S1": "2 Sb at 2.63 Å and 4 Ag at 2.68 Å", "S2": "1 Sb at 2.59 Å and 5 Ag at 2.60 to 2.88 Å"}, "shortest_distances_of_other_pairs_Å": {"Ag–Ag": 3.71, "Ag–Sb": 3.76}, "lowest_mixture_of_other_formulas": [{"formula": "Ag3SbS3", "space_group": "P2_1/c", "share_of_atoms": 0.7, "formation_energy_eV_per_atom": -0.218, "structure_is_from": "the Materials Project"}, {"formula": "AgS2", "space_group": "Pa-3", "share_of_atoms": 0.3, "formation_energy_eV_per_atom": -0.08, "structure_is_by_analogy": true}], "energy_above_that_mixture_meV_per_atom": 58}, "structure": {"cell": {"a": 8.567, "c": 5.261}, "sites": [["Ag", "8h", 0.2047, 0.3961, 0], ["Sb", "2a", 0, 0, 0], ["S", "2b", 0, 0, 0.5], ["S", "8h", 0.0798, 0.7083, 0]], "relaxed_in": "r²SCAN", "before_relaxation": {"source": "a calculated one from the Alexandria database", "space_group": "I4/m", "cell": {"a": 8.61, "c": 5.298}, "sites": [["Ag", "8h", 0.205, 0.3947, 0], ["Sb", "2a", 0, 0, 0], ["S", "2b", 0, 0, 0.5], ["S", "8h", 0.0804, 0.7059, 0]]}}, "notes_on_the_results": {"notes": ["Through its 6 S, Ag shares edges with 9 Ag and 3 Sb, and corners with 5 Ag (Ag–S–Ag 171 to 180°) and 1 Sb. Through its 6 S, Sb shares edges with 12 Ag, and corners with 4 Ag and 2 Sb (Sb–S–Sb 180°).", "No lower state came from starting with parallel spins."]}, "run_times": {"relaxation_and_ground_state": ["The learned potential PET-MAD, first guess at the structure, which DFT may not use (10 atoms): 12 s on 4 vCPUs (Intel Xeon).", "r²SCAN single point, 5 runs (10 atoms): from 10 s (160 k-points, light settings) to 29 s (500 k-points) on 4 vCPUs (Intel Xeon), summing to 1.8 min.", "r²SCAN relaxation (10 atoms, 180 k-points, 6 steps): 8 s on 16 vCPUs (Intel Xeon).", "r²SCAN single point with band energies (10 atoms, 256 k-points, bands at 191 k-points): 16 s on 16 vCPUs (Intel Xeon).", "r²SCAN single point with density of states (10 atoms, 6×6×6 k-mesh, 12×12×12 k-mesh for the density of states): 13 s on 16 vCPUs (Intel Xeon).", "r²SCAN+SOC single point with density of states (10 atoms, 6×6×6 k-mesh, 12×12×12 k-mesh for the density of states): 64 s on 16 vCPUs (Intel Xeon).", "Together these used 35 vCPU-minutes."]}}